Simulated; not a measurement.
{"formula": "Li2ZnRhF8", "space_group": "Cmmm", "property": "effective masses", "method": {"name": "r²SCAN without spin–orbit coupling or phonons, as the bare bands' conductivity masses, averaged over each edge's carriers at 300 K", "program": "The DFT code and BoltzTraP2 26.3.1"}, "notes": ["A carrier's mass is the harmonic mean over directions.", "The distance to the next band is the least at one k-point, among the states within 0.1 eV of the edge.", "A density-of-states mass is that of one band with both spins which would hold as many carriers.", "The moments are held in their order, which a real crystal may have lost at 300 K. Another order, even of nearly the same energy, can halve or double a heavy mass.", "Values are capped at 50 mₑ. A heavier mass is only rough, and the interpolation's noise can make it far too light.", "Coordinates of k are in the reciprocal axes of the conventional cell.", "The remaining notes are on the crystal's structure and ground state.", "r²SCAN can choose the wrong magnetic order, or give one to a crystal that really has none."], "caution": "Some of these results are doubtful; see the notes after them.", "structure": {"cell": {"a": 6.366, "b": 6.657, "c": 6.281}, "sites": [["Li", "4k", 0, 0, 0.2263], ["Zn", "2b", 0.5, 0, 0], ["Rh", "2c", 0.5, 0, 0.5], ["F", "4g", 0.2032, 0, 0], ["F", "4h", 0.2034, 0, 0.5], ["F", "8n", 0, 0.3052, 0.2712]], "relaxed_in": "r²SCAN", "starting_structure": "a calculated one from the Alexandria database"}, "values": {"electron_mass_mₑ": 34, "electron_masses_by_direction_mₑ": {"along a": 18, "along b": 34, "along c": "over 50"}, "electron_density_of_states_mass_mₑ": 18, "effective_density_of_conduction_states_at_300_K_per_cm3": 1.9e+21, "conduction_bottom_at": "near k = (0.27, 0, 0.5)", "distance_to_the_next_conduction_band_of_its_spin_eV": 2.3, "distance_to_the_conduction_bottom_of_the_other_spin_eV": 2.03, "hole_mass_mₑ": 5.9, "hole_masses_by_direction_mₑ": {"along a": 3.5, "along b": 7.4, "along c": 11}, "hole_density_of_states_mass_mₑ": 5.8, "effective_density_of_valence_states_at_300_K_per_cm3": 3.5e+20, "valence_top_at": "Γ", "distance_to_the_next_valence_band_of_its_spin_eV": 0.01, "distance_to_the_valence_top_of_the_other_spin_eV": 0.16}, "ground_state": {"method": "r²SCAN", "program": "dft", "energy_above_hull_meV_per_atom": 37, "magnetic_order": "ferromagnetic", "kind_of_order_is_decided_in_this_method": false}, "notes_on_the_results": {"notes": ["Electrons, whose edge lies at a point near k = (0.27, 0, 0.5): 18.3 mₑ along a, 33.7 along b and 190 along c, with a harmonic mean of 33.5. Their density-of-states mass, that of one band with both spins which would hold as many carriers as all their valleys do, is 17.9 mₑ. At the edge's own wavevector, the next band of its spin lies 2.38 eV higher. Among the states within 0.1 eV of the edge, that vertical distance falls to about 2.30 eV. The other spin's edge lies about 2.03 eV higher.", "HSE06 puts the conduction bottom at zone-boundary point k = (0.5, 0.5, 0), so the electrons' masses may differ from these.", "HSE06 puts the valence top at zone-boundary point k = (0.5, 0.5, 0), so the holes' masses may differ from these.", "The gap of these bands, 0.37 eV, is well under HSE06's, 2.17, so their edges may be other states than the real ones, or have other shapes.", "The remaining notes are on the crystal's structure and ground state.", "The magnetic order is undecided, since the lowest states are too close to rank with confidence.", "The gap depends on the order: in r²SCAN and on the same k-points, another state, with opposed spins and no net moment, has a gap that is 0.09 eV wider.", "Without a U, the gap in r²SCAN of a compound with moments on an open d shell can be several times too narrow.", "The ground state leaves out spin–orbit coupling, which is strong on Rh, and can change or remove the moments, and with them the order and any gap."], "on_the_method": {"known_error": "We have no test on magnets or on bands as narrow as its electrons' and holes', whose masses depend strongly on the functional, and whose real carriers often hop as small polarons."}}, "run_times": {"this_property": ["r²SCAN single point with band energies, 5 runs (12 atoms, 300 k-points, spin-polarised): from 12 s (bands at 80 k-points) to 29 s (bands at 320 k-points) on 16 vCPUs (Intel Xeon), summing to 93 s.", "r²SCAN single point with band energies (12 atoms, 300 k-points, bands at 1 k-point, spin-polarised): 28 s on 4 vCPUs (Intel Xeon).", "BoltzTraP2, band interpolation and Boltzmann transport (12 atoms, 5 bands, 508 irreducible k-points): 8 s on 4 vCPUs (Intel Xeon).", "Together these used 27 vCPU-minutes."]}}